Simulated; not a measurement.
{"formula": "BaC2O4", "space_group": "P-1", "property": "spin–orbit splittings at the band edges", "method": {"name": "r²SCAN with spin–orbit coupling", "program": "dft", "known_error": "In our tests on 11 semiconductors with no atom heavier than tellurium, r²SCAN's split-off energies were typically 5% under the measured ones (in Carrier and Wei, arXiv:cond-mat/0403409), while its gaps are usually too narrow, and its spin splittings have had only one test against measurement (Sakano et al., arXiv:1205.3005)."}, "notes": ["The bands, and so the gap, were made self-consistent with spin–orbit coupling, with no atom moved.", "The crystal has an inversion, which with time reversal keeps every level twofold, so no band's spins are split.", "Coordinates of k are in the reciprocal axes of the conventional cell.", "The remaining notes are on the crystal's structure and ground state.", "The gap in r²SCAN is typically 20 to 30% too narrow, by our tests."], "structure": {"cell": {"a": 4.553, "b": 5.121, "c": 8.802, "alpha": 79.41, "beta": 87.14, "gamma": 84.91}, "sites": [["Ba", "2i", 0.1461, 0.0074, 0.2533], ["C", "2i", 0.3659, 0.4993, 0.56], ["C", "2i", 0.3704, 0.6008, 0.0175], ["O", "2i", 0.2027, 0.7123, 0.5522], ["O", "2i", 0.2088, 0.5332, 0.1351], ["O", "2i", 0.3373, 0.2864, 0.6535], ["O", "2i", 0.3425, 0.8214, 0.9268]], "relaxed_in": "r²SCAN", "starting_structure": "a calculated one from the Alexandria database"}, "values": {"r²SCAN_gap_without_the_coupling_eV": 3.57, "r²SCAN_gap_with_the_coupling_eV": 3.57, "valence_top_at": "near k = (0.46, 0.21, −0.38)", "conduction_bottom_at": "zone-boundary point k = (0, 0.5, 0)", "valence_spin_splitting_meV": 0, "valence_spin_splitting_coefficient_α_eV_Å": 0, "conduction_spin_splitting_meV": 0, "conduction_spin_splitting_coefficient_α_eV_Å": 0}, "ground_state": {"method": "r²SCAN", "program": "dft", "energy_above_hull_meV_per_atom": 77, "magnetic_order": "none"}, "notes_on_the_results": {"notes": ["Without the coupling, neither edge is a threefold level that lies clear of the other bands, so no split-off energy is given."]}, "run_times": {"this_property": ["r²SCAN+SOC single point with band energies (14 atoms, 60 k-points, with a search for the band edges over many further k-points): 13 s on 16 vCPUs (AMD EPYC)."]}}